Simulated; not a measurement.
{"formula": "BiAs3", "space_group": "R-3m", "property": "optical response and colour of a metal", "method": {"name": "r²SCAN+rVV10", "program": "dft", "known_error": "In our tests on 21 metals, its reflectance near 633 nm missed the measured one by 4 percentage points in the median, but by 19 to 28 in copper, TiN and AuAl₂, and in an earlier test by 38 in VN."}, "notes": ["The spectrum is that of independent particles, without local fields or spin–orbit coupling. The free electrons' damping isn't calculated, but taken as 0.1 eV. The transitions between bands are smeared by 0.1 eV, and their lifetimes, which would smooth peaks and dips, are left out.", "A reflectance is a flat surface's at normal incidence, and the colour is that of its mirror reflection in daylight. They and ε are means over polarisations. The film is free-standing and has that mean ε, and the sunlight is AM1.5G. The sphere is far smaller than the wavelength, and a value for a range is a mean over photon energy. The dip is the lowest clear local minimum from 390 to 750 nm, and its place is only rough.", "The lowest plasmon is taken as the first energy at which ε₁ rises through zero with an ε₂ under 2, or under 5 if that zero is sharp. The strongest peak of energy loss can lie far higher. Over 8 eV ε₁ often grazes zero, so the plasmon can be many eV wide, and another zero could have counted. Its energy hasn't been tested against measurement."], "values": {"unscreened_plasma_energy_of_free_electrons_eV": 2.11, "polarisation_of_plasmon_and_onset": "none, as they are those of the mean ε", "lowest_plasmon_eV": 17.39, "interband_onset_eV": null, "reflectance_percent": {"450 nm": 51, "550 nm": 50, "633 nm": 50, "650 nm": 50}, "permittivity_at_633_nm": {"ε1": 6.7, "ε2": 22}, "dip_in_reflectance": {"wavelength_nm": 580, "reflectance_percent": 50}, "interband_ε2": {"0.5 eV": 48, "0.75 eV": 35, "1 eV": 26, "1.25 eV": 27, "1.5 eV": 27, "2 eV": 21, "3 eV": 20, "5 eV": 8.7}, "colour_CIELAB": {"L*": 76, "a*": 0, "b*": -1, "C*": 1}, "sunlight_absorbed_by_an_opaque_piece_percent": 47, "daylight_through_a_10_nm_film_percent": 21, "width_of_hyperbolic_range_eV": 0.0, "absorption_of_a_small_sphere_in_water_um2_per_um3": {"400 to 700 nm": 11, "700 to 1350 nm": 4.5}, "mean_interband_ε2_from_800_to_2500_nm": 31}, "structure": {"cell": {"a": 7.939, "c": 11.532}, "sites": [["Bi", "6c", 0, 0, 0.2398], ["As", "18h", 0.1573, 0.8427, 0.5535]], "relaxed_in": "r²SCAN+rVV10", "starting_structure": "a calculated one, made by putting other elements into a structure from the Materials Project or the Crystallography Open Database and relaxing it with the learned potential PET-OMat"}, "ground_state": {"method": "r²SCAN+rVV10", "program": "dft", "energy_above_hull_meV_per_atom": 28, "magnetic_order": "none"}, "notes_on_the_results": {"notes": ["The mean ε₁ first rises through zero at 0.26 eV, but with an ε₂ of 81 that is too damped to count as a plasmon. The lowest zero that is sharp, or has little loss, is the plasmon at 17.39 eV.", "The mean ε₂ of the transitions between bands is already over 1 at 0.3 eV, the lowest energy that is looked at, so no onset is given. A clear window, in which it stays under 1 just above the plasmon, is looked for only where the plasmon lies under 5 eV.", "At 633 nm, by axis, ε is 6.1 + 25i across c and 7.9 + 14i along c. Depending on the polarisation, it reflects 54% across c and 42% along c, a contrast of 12 points.", "The absorption of a small sphere of it in water has no strong, clear peak between 0.5 and 5 eV, but rises to 60 μm² per μm³ by 5 eV. The sphere's plasmon needs ε₁ near −3.5 and a small ε₂.", "From 3.07 eV to 3.52 eV, ε₁ is negative for one polarisation and positive for another, and that is the widest of several such stretches. But to count as hyperbolic it has to be larger in size than ε₂ in both, and no such range is 0.05 eV wide. Within that stretch it comes nearest at 3.46 eV, where ε is −2.0 + 19i across c and 2.6 + 22i along c."]}, "run_times": {"this_property": ["r²SCAN+rVV10 single point with independent-particle optics (8 atoms, 400 k-points, 120 bands, k·p interpolation between the k-points): 79 s on 4 vCPUs (AMD EPYC)."]}}